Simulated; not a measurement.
{"formula": "ZnNiTiO(PO4)2", "space_group": "Pnma", "property": "refractive index and optical absorption", "method": {"name": "r²SCAN+U by independent particles, moved to HSE06's gap, without excitons, local fields, phonons or spin–orbit coupling", "program": "dft", "known_error": "We have no test on magnets, and in our tests on 54 other crystals with direct gaps over 1.2 eV, it missed the refractive index measured below the gap by 3% on average."}, "notes": ["In a magnet one shift for all transitions is crude, and those within an ion's own shell, which colour many such crystals, are missing.", "The onsets share the error of HSE06's gap. In our tests on 44 magnetic insulators of 3d metals, HSE06 missed the measured gap, mostly an edge of absorption, by 0.7 eV on average, and was usually too wide.", "Coordinates of k are in the reciprocal axes of the conventional cell.", "The remaining notes are on the crystal's structure and ground state.", "In our tests on oxides of divalent Mn or Ni, the gap in r²SCAN with a U was mostly too narrow, by up to 1.8 eV.", "r²SCAN+U can choose the wrong magnetic order, or give one to a crystal that really has none."], "caution": "The crystal's structure or ground state is in some doubt; see the notes after the results.", "structure": {"cell": {"a": 14.122, "b": 6.168, "c": 7.504}, "sites": [["Zn", "4c", 0.2094, 0.25, 0.1738], ["Ni", "4a", 0, 0, 0], ["Ti", "4c", 0.112, 0.25, 0.6604], ["P", "4c", 0.3023, 0.25, 0.5924], ["P", "4c", 0.4315, 0.25, 0.1443], ["O", "4c", 0.0092, 0.25, 0.4943], ["O", "4c", 0.046, 0.25, 0.8529], ["O", "4c", 0.2329, 0.25, 0.432], ["O", "4c", 0.2392, 0.25, 0.7603], ["O", "4c", 0.4768, 0.25, 0.3292], ["O", "8d", 0.1367, 0.5583, 0.6227], ["O", "8d", 0.1401, 0.535, 0.0974]], "relaxed_in": "r²SCAN+U (U = 2.4 eV on Ni and 1.4 eV on Ti)", "starting_structure": "a calculated one from the Alexandria database"}, "values": {"refractive_index_at_long_wavelengths": 1.81, "electronic_permittivity": 3.27, "refractive_index_at_589_nm": 1.84, "refractive_index_at_589_nm_by_polarisation": {"along a": 1.86, "along b": 1.82, "along c": 1.84}, "birefringence_at_long_wavelengths": 0.04, "birefringence_at_589_nm": 0.046, "abbe_number": 36, "onset_of_direct_absorption_at_1_per_μm_eV": 4.89, "onset_above_band_gap_eV": 0.11, "onset_of_direct_absorption_at_10_per_μm_eV": 5.36, "direct_absorption_at_589_nm_per_μm": 0, "efficiency_of_an_ideal_solar_cell_0.5_μm_thick_by_direct_absorption_percent": 0.0}, "ground_state": {"method": "r²SCAN+U", "program": "dft", "energy_above_hull_meV_per_atom": 44, "magnetic_order": "ferromagnetic", "kind_of_order_is_decided_in_this_method": false}, "notes_on_the_results": {"notes": ["Every transition is moved up by 1.03 eV, which makes the least direct gap 4.87 eV, as in HSE06. The band gap in HSE06 is 4.78 eV, and without a phonon or the flip of a spin nothing is absorbed between the two.", "The transition across r²SCAN+U's least direct gap, at a point near k = (0, 0.27, 0), is weak: its Kane energy 2|p|²/m is 0.02 eV, as a mean over polarisations (0.07 along a, 0.00 along b and 0.00 along c). The first transition at that point whose mean Kane energy is 1 eV or more lies 0.60 eV higher.", "Some polarisation reaches 1 per μm at 4.88 eV, and at 4.99 eV all of them do, a spread of 0.12 eV. By axis, it is first reached at 4.88 eV along a, 4.99 eV along b and 4.88 eV along c.", "Up to 12 eV, the mean ε₂, smoothed by 0.1 eV, has peaks of 2.3 at 6.2 eV, 3.3 at 7.8 eV and 3.1 at 8.3 eV.", "The remaining notes are on the crystal's structure and ground state.", "The magnetic order is undecided, since the lowest states are too close to rank with confidence."]}, "run_times": {"this_property": ["HSE06 single point with band energies (56 atoms, 8 k-points, bands at 6 k-points, spin-polarised): 1.8 min on 32 vCPUs (Intel Xeon).", "r²SCAN+U single point with independent-particle optics (56 atoms, 60 k-points, 30-point k-mesh for the optics, 405 bands, k·p interpolation between the k-points, spin-polarised): 2.0 min on 16 vCPUs (AMD EPYC).", "r²SCAN+U single point with independent-particle optics (56 atoms, 60 k-points, 1 k-point for the optics, 130 empty bands, spin-polarised): 3.5 min on 16 vCPUs (Intel Xeon).", "Together these used 2.4 vCPU-hours."]}}